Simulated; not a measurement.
{"formula": "Ni3VSe3S", "space_group": "R3m", "property": "electric field gradients and quadrupole couplings", "method": {"name": "r²SCAN", "program": "our DFT code", "known_error": "In our tests on 74 crystals, none a known magnet or with a U, 83 quadrupole couplings lay typically 10% from the measured ones, but small ones can be far off, and in four salts with nearly degenerate d orbitals Fe's Mössbauer splittings were mostly 1.6 to 3 times too large."}, "notes": ["The gradients are for atoms at rest. Vzz is the tensor's principal value of largest size. A coupling is the size of eQVzz/h, for the isotope's tabulated quadrupole moment Q (Stone, IAEA, INDC(NDS)-0833, 2021).", "The gradient at Ni is less sure than the known error says. In our repeats of gradients over 0.3 × 10²¹ V/m² that passed our other checks, our DFT code's and VASP's sizes differed by over a quarter at 17 of 48 sites of Ni and 12 of 44 of Ir, against 4% of all others.", "The gradients are those of the magnetic state, whose order, uneven filling of the orbitals or slight distortion can give a site a gradient or an asymmetry that the structure's symmetry forbids. Where it makes a site's atoms differ, the largest is given. An NQR line leaves out the hyperfine field of that order, which would split it.", "The remaining notes are on the crystal's structure and ground state.", "Without a U, r²SCAN can turn an insulating sulfide or selenide with moments into a metal, as r²SCAN did GaV₄S₈ in our tests, though most such metals had no gap in HSE06 either.", "r²SCAN can give a metal moments that are too large, or that the real one lacks, and can choose the wrong order."], "caution": "Some of these results are doubtful; see the notes after them.", "structure": {"cell": {"a": 7.578, "c": 9.413}, "sites": [["Ni", "9b", 0.1626, 0.8374, 0], ["V", "3a", 0, 0, 0.1703], ["Se", "9b", 0.1685, 0.8315, 0.2509], ["S", "3a", 0, 0, 0.9364]], "relaxed_in": "r²SCAN", "starting_structure": "a calculated one from the Open Quantum Materials Database"}, "values": {"sites": {"Ni": {"Vzz_1e21_V_per_m2": 1.91, "asymmetry": 0.3, "isotope": "61Ni", "quadrupole_coupling_size_MHz": 7.48, "highest_NQR_line_MHz": 3.79}, "V": {"Vzz_1e21_V_per_m2": -0.71, "asymmetry": 0.0, "Vzz_axis": "along c (towards a neighbouring S)", "isotope": "51V", "quadrupole_coupling_size_MHz": 0.894, "highest_NQR_line_MHz": 0.192}, "Se": {"Vzz_1e21_V_per_m2": -10.1, "asymmetry": 0.02}, "S": {"Vzz_1e21_V_per_m2": -5.17, "asymmetry": 0.0, "isotope": "33S", "quadrupole_coupling_size_MHz": 8.68, "highest_NQR_line_MHz": 4.34}}}, "ground_state": {"method": "r²SCAN", "program": "our DFT code", "energy_above_hull_meV_per_atom": 18, "magnetic_order": "ferromagnetic"}, "notes_on_the_results": {"notes": ["By Löwdin's projections, V's d orbitals hold 4.04 electrons, and dxy + dx²−y² − (dxz + dyz)/2 − dz² is 0.00, with z along the axis of Vzz. These counts move charge from anions to cations, so they compare only between sites with like neighbours, and to about 0.03 electron. A positive imbalance makes Vzz more positive, but uneven p orbitals, which aren't counted, often outweigh it.", "At Ni, Se and S, a coarser mesh of k-points may change the gradient by up to a quarter, or by 0.04 × 10²¹ V/m² where it is small."]}, "run_times": {"this_property": ["Our DFT code, r²SCAN single point with electric field gradients, 2 runs (8 atoms, spin-polarised): 68 s (1,372 k-points) and 2.3 min (2,916 k-points) on 16 vCPUs (AMD EPYC).", "Our DFT code, r²SCAN single point (8 atoms, 864 k-points, spin-polarised): 58 s on 16 vCPUs (AMD EPYC).", "Together these used 70 vCPU-minutes."]}}